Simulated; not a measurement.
{"formula": "HgZnSe2", "space_group": "P-4m2", "property": "second-order optical susceptibility", "method": {"name": "r²SCAN perturbation theory to third order, for the electrons at low frequency with the ions held, on the structure from r²SCAN+rVV10", "program": "The DFT code, with our own scripts for the figures over directions", "known_error": "The error of these figures isn't known, since our tests against measurement counted no such run."}, "notes": ["The response has local fields but no excitons, and keeps r²SCAN's own gap, which is about 0.4 eV on its k-mesh, though a mesh can miss the band edges.", "A direction in square brackets is a lattice vector's.", "The values leave out spin–orbit coupling."], "caution": "Some of these results are doubtful; see the notes after them.", "values": {"powder_d_pm_per_V": null, "largest_d_with_pump_and_harmonic_polarised_alike_pm_per_V": null}, "structure": {"cell": {"a": 4.135, "c": 5.965}, "sites": [["Hg", "1a", 0, 0, 0], ["Zn", "1c", 0.5, 0.5, 0.5], ["Se", "2g", 0, 0.5, 0.2772]], "relaxed_in": "r²SCAN+rVV10", "starting_structure": "a calculated one from the Open Quantum Materials Database"}, "ground_state": {"method": "r²SCAN+rVV10", "program": "dft", "energy_above_hull_meV_per_atom": 27, "magnetic_order": "none"}, "notes_on_the_results": {"notes": ["This run failed a check, so its figures are only in these notes, as calculated, and aren't given as values. In r²SCAN+rVV10 the least direct gap is only 0.36 eV, under our limit of 0.7 eV, below which a response of third order depends strongly on the gap, and may not be converged.", "d = χ⁽²⁾/2 in pm/V, with x, y and z along a, b and c: d₃₁ = −84.5, and symmetry gives the rest.", "Kurtz and Perry's root mean square over orientations, as for a powder, is 71.5 pm/V. With the pump and its harmonic polarised alike, d reaches 97.6 pm/V, along [201].", "The electrons' refractive index at low frequency is 3.050 for light polarised across c and 2.970 along it. Miller's ratio, the powder's d over the cube of the mean susceptibility of 8.14, is 0.133 pm/V. The run bounds its own numerical error at 0.02 pm/V in an entry of d.", "The remaining notes are on the crystal's structure and ground state.", "Another structure of this formula, one from Alexandria in space group I-42d, lies 11 meV per atom below the crystal.", "In r²SCAN+rVV10, a gap as narrow as this crystal's is often half the real one, or less."]}, "run_times": {"this_property": ["r²SCAN DFPT Raman tensors and χ⁽²⁾ with their ground state (4 atoms, 144 k-points, 1,352-point k-mesh for the density and further k-points of its own for the field's response): 5.6 min on 16 vCPUs (Intel Xeon)."]}}